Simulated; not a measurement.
{"formula": "Ca2AgNi2V3O12", "space_group": "I4_1/acd", "property": "relaxed structure and formation energy", "method": {"name": "r²SCAN+U (U = 2.4 eV on Ni and 1 eV on V)", "program": "dft", "known_error": "On oxides and halides with a U in our tests, it missed measured formation enthalpies by 0.03 eV per atom and volumes by 1% on average. Its competing phases and elements may have used any of our builds. Put on one zero, their energies agreed within 0.13 meV per atom in nine of ten, but about one magnetic run in fifty ended in another state."}, "notes": ["A learned potential took the relaxation's first steps, and DFT finished it. No distortion of lower symmetry was looked for, except any that an order of spins or orbitals brings, so the crystal may be unstable against one.", "The hull is built from a list of measured and predicted phases of these elements, in the same method. Most of those were relaxed by a learned potential and then loosely by DFT, which in a few left the potential's cell as it was.", "The energies of the metals with a U, and of O₂, F₂ and Cl₂, each have a shift that is fitted to measured formation enthalpies.", "A label such as V1 counts that element's sites, in the structure's order.", "Our list of phases has no other structure of this formula, so none was compared.", "The relaxed crystal is itself among the listed phases, one from the Materials Project.", "In our tests on oxides of divalent Mn or Ni, the gap in r²SCAN with a U was mostly too narrow, by up to 1.8 eV.", "r²SCAN+U can choose the wrong magnetic order, or give one to a crystal that really has none."], "caution": "Some of these results are doubtful; see the notes after them.", "structure": {"origin_choice": 2, "cell": {"a": 12.398, "c": 12.382}, "sites": [["Ag", "8b", 0, 0.25, 0.125], ["Ca", "16e", 0.1213, 0, 0.25], ["Ni", "16c", 0, 0, 0], ["V", "8a", 0, 0.25, 0.375], ["V", "16e", 0.3721, 0, 0.25], ["O", "32g", 0.0408, 0.0473, 0.6543], ["O", "32g", 0.0551, 0.1516, 0.9564], ["O", "32g", 0.1543, 0.0337, 0.4493]], "relaxed_in": "r²SCAN+U (U = 2.4 eV on Ni and 1 eV on V)", "before_relaxation": {"source": "a calculated one from the Materials Project", "space_group": "I4_1/acd", "origin_choice": 2, "cell": {"a": 12.584, "c": 12.546}, "sites": [["Ag", "8b", 0, 0.25, 0.125], ["Ca", "16e", 0.123, 0, 0.25], ["Ni", "16c", 0, 0, 0], ["V", "8a", 0, 0.25, 0.375], ["V", "16e", 0.3738, 0, 0.25], ["O", "32g", 0.0382, 0.0471, 0.6542], ["O", "32g", 0.0545, 0.1506, 0.9565], ["O", "32g", 0.1546, 0.0344, 0.4496]]}}, "values": {"formation_energy_eV_per_atom": -2.32, "energy_above_hull_meV_per_atom": 0, "band_gap_eV": 2.33, "gap_is_direct": true, "least_direct_gap_eV": 2.33, "density_g_per_cm3": 4.54, "volume_Å3_per_atom": 11.9, "magnetic_order": "antiferromagnetic", "kind_of_order_is_decided_in_this_method": false, "net_moment_μB_per_formula_unit": 0.0, "dimensions_of_bonding": 3, "is_polar": false, "nearest_neighbours_Å": {"V–O": 1.71, "Ni–O": 2.06, "Ca–O": 2.41, "Ag–O": 2.51}, "neighbours": {"Ag": "8 O (4 at 2.51 and 4 at 2.59 Å)", "Ca": "8 O at 2.41 to 2.54 Å", "Ni": "6 O (4 at 2.06 and 2 at 2.07 Å) [NiO₆ octahedron, angles 86 to 94°]", "V1 and V2": "4 O at 1.71 to 1.73 Å [VO₄ tetrahedron, angles 102 to 115°]", "O1 and O2": "1 V at 1.71 to 1.72 Å, 1 Ni at 2.06 to 2.07 Å (V–O–Ni 132 to 134°), 1 Ca at 2.41 to 2.49 Å and 1 Ag at 2.51 to 2.59 Å", "O3": "1 V at 1.73 Å, 1 Ni at 2.06 Å (V–O–Ni 131°) and 2 Ca at 2.42 and 2.54 Å"}, "shortest_distances_of_other_pairs_Å": {"Ca–V": 3.09, "Ag–V": 3.1, "Ca–Ni": 3.44, "Ni–V": 3.45, "Ag–Ni": 3.46, "V–V": 3.76, "Ag–Ca": 3.78, "Ca–Ca": 3.83}, "lowest_mixture_of_other_formulas": [{"formula": "CaAgVO4", "space_group": "Pnma", "share_of_atoms": 0.35, "formation_energy_eV_per_atom": -2.349}, {"formula": "Ni3V2O8", "space_group": "Cmce", "share_of_atoms": 0.325, "formation_energy_eV_per_atom": -1.895, "structure_is_from": "the Materials Project"}, {"formula": "Ca2V2O7", "space_group": "P-1", "share_of_atoms": 0.275, "formation_energy_eV_per_atom": -2.925, "structure_is_from": "the Materials Project"}, {"formula": "NiO", "space_group": "Fm-3m", "share_of_atoms": 0.05, "formation_energy_eV_per_atom": -1.234, "structure_is_from": "the Materials Project"}], "energy_above_that_mixture_meV_per_atom": -16}, "notes_on_the_results": {"notes": ["Through its 8 O, Ag shares edges with 4 Ca, 4 Ni and 2 V, and corners with 4 V. Through its 8 O, Ca shares edges with 2 Ag, 2 Ca, 4 Ni and 2 V, and corners with 4 V. Through its 6 O, Ni shares edges with 2 Ag and 4 Ca, and corners with 6 V. Through its 4 O, V1 shares edges with 2 Ag, and corners with 4 Ca and 4 Ni. Through its 4 O, V2 shares edges with 2 Ca, and corners with 2 Ag, 2 Ca and 4 Ni.", "The formation energy is relative to fcc Ag, fcc Ca, Ni's fitted energy, V's fitted energy and O₂'s fitted energy.", "The magnetic order is undecided, since the lowest states are too close to rank with confidence.", "The gap depends on the order: in r²SCAN+U and on the same k-points, another state, with a net moment of 1.0 μB per formula unit, has a gap that is 0.08 eV narrower.", "Occupations of the d shells' natural orbitals, out of 1 for each spin, with U = 2.4 eV on Ni and 1 eV on V: Ni, majority 1.00 × 3, 0.99 × 2 and minority 0.99 × 3, 0.14, 0.13; V1, 0.35 × 2, 0.34, 0.30, 0.28 in both spins; V2, 0.36, 0.35, 0.34, 0.30, 0.29 in both spins.", "The band gap is direct, at Γ. The conduction bands are as low at the zone-boundary point k = (1, 0, 0), to within 0.01 eV. Here k is in the reciprocal axes of the conventional cell."]}, "run_times": {"relaxation_and_ground_state": ["The learned potential PET-OMat, first guess at the structure, which DFT may not use (80 atoms): 12 s on 4 vCPUs (AMD EPYC).", "r²SCAN+U single point, 2 runs (80 atoms, spin-polarised): 3.2 min (16 k-points) and 3.4 min (45 k-points) on 4 vCPUs.", "r²SCAN+U single point, 2 runs (80 atoms, 45 k-points, spin-polarised): 6 to 7 s each on one H100 GPU.", "r²SCAN+U relaxation (80 atoms, 16 k-points, spin-polarised, 5 steps): 3.7 min on 16 vCPUs (Intel Xeon).", "r²SCAN+U single point, 32 runs (light settings): from 10 s (80 atoms, 16 k-points) to 2.8 min (160 atoms, 8 k-points, spin-polarised) on 16 vCPUs, summing to 28 min.", "r²SCAN+U single point with band energies, 2 runs (80 atoms, 45 k-points, spin-polarised): 2.2 min (bands at 10 k-points) and 7.4 min (bands at 18 k-points) on 16 vCPUs (Intel Xeon).", "Together these used 11 vCPU-hours and 13 s of an H100."]}}